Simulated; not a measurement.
{"series": "Crystals in I4/mcm with 4 Hf and 2 X in the primitive cell: Hall coefficients", "what_changes": "the element X, and at times its site or the structure's type", "about": "These values are gathered from the members' own records, and the series may have further members that aren't given here. A pair of members is compared in the methods that have both. The methods disagree on it if two put it in opposite orders, each by more than any stated margin, and it's otherwise too close to tell if one is within that margin. Signs are counted likewise. A percentage is null where the mean size is within the margin. Agreement between methods doesn't show that they're right.", "quantities": [{"quantity": "the mean weak-field Hall coefficient at 295 K, for equal mean free paths, in 1e-10 m³/C", "methods_and_checks": ["Plane-wave PAW DFT, on perfect crystals at zero pressure, some of which may really be disordered, or stable only at another pressure or temperature. The main method is r²SCAN. Every method takes the main one's 0 K lattice. The transport is semiclassical, and the scattering isn't calculated: all states are assumed to have equal paths. The mean is a third of the Hall tensor's trace, and is negative for electrons. Our Hall coefficients missed their lab check, which was fixed beforehand for equal paths. In 15 nonmagnetic compounds at room temperature, two of them silicides and none an aluminide, the main method's differed from the measured ones by a median 59%, with one sign wrong, and 5 of 14 elements' signs were wrong too. For equal times the compounds' differed by 57%, with no sign wrong. With the phonons' own scattering they differed by 39%, with no sign wrong, in the 14 that gave a value. Most of the measurements are of films or were read off figures, and three doubtful ones were left out. Other studies of three of our worst misses, which we looked for only afterwards, differ from those used by up to tenfold and lie nearer to ours, so these figures may overstate our errors up to twofold."], "members": [{"member": "Hf2Al (I4/mcm)", "note": "In HSE06 the program warned of a possible lower state, with a gap or unpaired spins, though true metals can get that warning too. None was searched for. In r²SCAN its ρλ differs 2.1-fold between directions, so a polycrystal's Hall coefficient can lie far from this mean.", "r²SCAN": 1.89, "PBEsol": 2.14, "LAK": 2.04, "HSE06": 2.63, "r²SCAN with spin–orbit coupling": 1.55}, {"member": "Hf2Si (I4/mcm)", "note": "For a field along at least one axis, the Hall coefficient's sign depends on the scattering. In r²SCAN its ρλ differs 2.7-fold between directions, so a polycrystal's Hall coefficient can lie far from this mean.", "r²SCAN": 4.72, "PBEsol": 4.34, "LAK": 4.63, "HSE06": 4.81, "r²SCAN with spin–orbit coupling": 4.64}, {"member": "Hf2Ni (I4/mcm)", "note": "In HSE06 the program warned of a possible lower state, with a gap or unpaired spins, though true metals can get that warning too. None was searched for. For a field along at least one axis, the Hall coefficient's sign depends on the scattering. In r²SCAN its bands' parts of the mean Hall coefficient for equal paths nearly cancel, so unequal scattering could change even its sign.", "r²SCAN": 5.71, "PBEsol": 4.17, "LAK": 7.38, "HSE06": 5.93, "r²SCAN with spin–orbit coupling": 2.9}, {"member": "Hf2Ga (I4/mcm)", "note": "In HSE06 the program warned of a possible lower state, with a gap or unpaired spins, though true metals can get that warning too. None was searched for.", "r²SCAN": 2.13, "PBEsol": 2.35, "LAK": 2.06, "HSE06": 2.81, "r²SCAN with spin–orbit coupling": 2.16}, {"member": "Hf2Ge (I4/mcm)", "note": "In r²SCAN its ρλ differs 2.8-fold between directions, so a polycrystal's Hall coefficient can lie far from this mean.", "r²SCAN": 6.03, "PBEsol": 5.8, "LAK": 4.99, "HSE06": 5.33, "r²SCAN with spin–orbit coupling": 6.01}], "agreement": {"margin": 0.05, "all methods": {"on_each_member's_sign": {"agree": 5, "disagree": 0}, "on_each_pair's_order": {"agree": 7, "disagree": 2, "too_close_to_tell": 1}}, "PBEsol against r²SCAN": {"on_each_member's_sign": {"agree": 5, "disagree": 0}, "on_each_pair's_order": {"agree": 9, "disagree": 1}, "mean_difference": -0.336, "mean_absolute_difference_as_percent_of_the_mean_size": 12.8, "mean_absolute_difference_in_changes_between_members_as_percent_of_their_mean_size": 35.2}, "LAK against r²SCAN": {"on_each_member's_sign": {"agree": 5, "disagree": 0}, "on_each_pair's_order": {"agree": 8, "disagree": 1, "too_close_to_tell": 1}, "mean_difference": 0.124, "mean_absolute_difference_as_percent_of_the_mean_size": 14.7, "mean_absolute_difference_in_changes_between_members_as_percent_of_their_mean_size": 47.7}, "HSE06 against r²SCAN": {"on_each_member's_sign": {"agree": 5, "disagree": 0}, "on_each_pair's_order": {"agree": 9, "disagree": 1}, "mean_difference": 0.206, "mean_absolute_difference_as_percent_of_the_mean_size": 11.9, "mean_absolute_difference_in_changes_between_members_as_percent_of_their_mean_size": 29.3}, "r²SCAN with spin–orbit coupling against r²SCAN": {"on_each_member's_sign": {"agree": 5, "disagree": 0}, "on_each_pair's_order": {"agree": 9, "disagree": 1}, "mean_difference": -0.644, "mean_absolute_difference_as_percent_of_the_mean_size": 16.0, "mean_absolute_difference_in_changes_between_members_as_percent_of_their_mean_size": 50.6}}}, {"quantity": "the mean weak-field Hall coefficient at 295 K, for equal relaxation times, in 1e-10 m³/C", "methods_and_checks": ["Plane-wave PAW DFT, on perfect crystals at zero pressure, some of which may really be disordered, or stable only at another pressure or temperature. The main method is r²SCAN. Every method takes the main one's 0 K lattice. The transport is semiclassical, and the scattering isn't calculated: all states are assumed to have equal times. The mean is a third of the Hall tensor's trace, and is negative for electrons. Our Hall coefficients missed their lab check, which was fixed beforehand for equal paths. In 15 nonmagnetic compounds at room temperature, two of them silicides and none an aluminide, the main method's differed from the measured ones by a median 59%, with one sign wrong, and 5 of 14 elements' signs were wrong too. For equal times the compounds' differed by 57%, with no sign wrong. With the phonons' own scattering they differed by 39%, with no sign wrong, in the 14 that gave a value. Most of the measurements are of films or were read off figures, and three doubtful ones were left out. Other studies of three of our worst misses, which we looked for only afterwards, differ from those used by up to tenfold and lie nearer to ours, so these figures may overstate our errors up to twofold."], "members": [{"member": "Hf2Al (I4/mcm)", "note": "In HSE06 the program warned of a possible lower state, with a gap or unpaired spins, though true metals can get that warning too. None was searched for. In r²SCAN its ρλ differs 2.1-fold between directions, so a polycrystal's Hall coefficient can lie far from this mean.", "r²SCAN": 3.26, "PBEsol": 3.02, "LAK": 3.17, "HSE06": 3.77, "r²SCAN with spin–orbit coupling": 3.24}, {"member": "Hf2Si (I4/mcm)", "note": "For a field along at least one axis, the Hall coefficient's sign depends on the scattering. In r²SCAN its ρλ differs 2.7-fold between directions, so a polycrystal's Hall coefficient can lie far from this mean.", "r²SCAN": 9.21, "PBEsol": 7.85, "LAK": 9.94, "HSE06": 10.3, "r²SCAN with spin–orbit coupling": 8.83}, {"member": "Hf2Ni (I4/mcm)", "note": "In HSE06 the program warned of a possible lower state, with a gap or unpaired spins, though true metals can get that warning too. None was searched for. For a field along at least one axis, the Hall coefficient's sign depends on the scattering. In r²SCAN its bands' parts of the mean Hall coefficient for equal paths nearly cancel, so unequal scattering could change even its sign.", "r²SCAN": 0.459, "PBEsol": -1.52, "LAK": 5.18, "HSE06": 3.4, "r²SCAN with spin–orbit coupling": -2.86}, {"member": "Hf2Ga (I4/mcm)", "note": "In HSE06 the program warned of a possible lower state, with a gap or unpaired spins, though true metals can get that warning too. None was searched for.", "r²SCAN": 2.69, "PBEsol": 2.65, "LAK": 2.63, "HSE06": 3.16, "r²SCAN with spin–orbit coupling": 2.77}, {"member": "Hf2Ge (I4/mcm)", "note": "In r²SCAN its ρλ differs 2.8-fold between directions, so a polycrystal's Hall coefficient can lie far from this mean.", "r²SCAN": 8.92, "PBEsol": 8.12, "LAK": 8.92, "HSE06": 9.47, "r²SCAN with spin–orbit coupling": 8.84}], "agreement": {"margin": 0.05, "all methods": {"on_each_member's_sign": {"agree": 4, "disagree": 1}, "on_each_pair's_order": {"agree": 7, "disagree": 3}}, "PBEsol against r²SCAN": {"on_each_member's_sign": {"agree": 4, "disagree": 1}, "on_each_pair's_order": {"agree": 9, "disagree": 1}, "mean_difference": -0.884, "mean_absolute_difference_as_percent_of_the_mean_size": 18.0, "mean_absolute_difference_in_changes_between_members_as_percent_of_their_mean_size": 21.1}, "LAK against r²SCAN": {"on_each_member's_sign": {"agree": 5, "disagree": 0}, "on_each_pair's_order": {"agree": 8, "disagree": 2}, "mean_difference": 1.06, "mean_absolute_difference_as_percent_of_the_mean_size": 22.8, "mean_absolute_difference_in_changes_between_members_as_percent_of_their_mean_size": 43.9}, "HSE06 against r²SCAN": {"on_each_member's_sign": {"agree": 5, "disagree": 0}, "on_each_pair's_order": {"agree": 9, "disagree": 1}, "mean_difference": 1.11, "mean_absolute_difference_as_percent_of_the_mean_size": 22.7, "mean_absolute_difference_in_changes_between_members_as_percent_of_their_mean_size": 23.3}, "r²SCAN with spin–orbit coupling against r²SCAN": {"on_each_member's_sign": {"agree": 4, "disagree": 1}, "on_each_pair's_order": {"agree": 9, "disagree": 0, "too_close_to_tell": 1}, "mean_difference": -0.744, "mean_absolute_difference_as_percent_of_the_mean_size": 15.8, "mean_absolute_difference_in_changes_between_members_as_percent_of_their_mean_size": 30.2}}}, {"quantity": "the mean weak-field Hall coefficient at 295 K, for the phonons' own scattering, in 1e-10 m³/C", "methods_and_checks": ["Plane-wave PAW DFT, on perfect crystals at zero pressure, some of which may really be disordered, or stable only at another pressure or temperature. The main method is r²SCAN. The linearised Boltzmann equation was solved at 295 K, at each functional's own 0 K lattice and without spin–orbit coupling, with harmonic phonons and their couplings from density-functional perturbation theory. It leaves out thermal expansion, anharmonicity, defects and all other scattering. The mean is a third of the Hall tensor's trace, and is negative for electrons. Our Hall coefficients missed their lab check, which was fixed beforehand for equal paths. In 15 nonmagnetic compounds at room temperature, two of them silicides and none an aluminide, the main method's differed from the measured ones by a median 59%, with one sign wrong, and 5 of 14 elements' signs were wrong too. For equal times the compounds' differed by 57%, with no sign wrong. With the phonons' own scattering they differed by 39%, with no sign wrong, in the 14 that gave a value. Most of the measurements are of films or were read off figures, and three doubtful ones were left out. Other studies of three of our worst misses, which we looked for only afterwards, differ from those used by up to tenfold and lie nearer to ours, so these figures may overstate our errors up to twofold."], "members": [{"member": "Hf2Al (I4/mcm)", "note": "In HSE06 the program warned of a possible lower state, with a gap or unpaired spins, though true metals can get that warning too. None was searched for. In r²SCAN its ρλ differs 2.1-fold between directions, so a polycrystal's Hall coefficient can lie far from this mean.", "r²SCAN": 3.42}, {"member": "Hf2Si (I4/mcm)", "note": "In r²SCAN its ρλ differs 2.7-fold between directions, so a polycrystal's Hall coefficient can lie far from this mean.", "r²SCAN": 10.8}, {"member": "Hf2Ni (I4/mcm)", "note": "In HSE06 the program warned of a possible lower state, with a gap or unpaired spins, though true metals can get that warning too. None was searched for.", "r²SCAN": 5.96}, {"member": "Hf2Ga (I4/mcm)", "note": "In HSE06 the program warned of a possible lower state, with a gap or unpaired spins, though true metals can get that warning too. None was searched for.", "r²SCAN": 2.32}, {"member": "Hf2Ge (I4/mcm)", "note": "In r²SCAN its ρλ differs 2.8-fold between directions, so a polycrystal's Hall coefficient can lie far from this mean.", "r²SCAN": 10.1}]}, {"quantity": "the transverse magnetoresistance at 295 K, in 10 T and for a path of 10 nm, in %", "methods_and_checks": ["Plane-wave PAW DFT, on perfect crystals at zero pressure, some of which may really be disordered, or stable only at another pressure or temperature. The main method is r²SCAN. Every method takes the main one's 0 K lattice. The transport is semiclassical, and the scattering isn't calculated: all states are assumed to have equal paths. It's a mean over three axes at right angles, and has no lab check."], "members": [{"member": "Hf2Al (I4/mcm)", "note": "In HSE06 the program warned of a possible lower state, with a gap or unpaired spins, though true metals can get that warning too. None was searched for.", "r²SCAN": 2.1, "PBEsol": 2.3, "LAK": 1.9, "HSE06": 1.7, "r²SCAN with spin–orbit coupling": 1.9}, {"member": "Hf2Si (I4/mcm)", "r²SCAN": 2.4, "PBEsol": 1.9, "LAK": 2.6, "HSE06": 2.7, "r²SCAN with spin–orbit coupling": 2.2}, {"member": "Hf2Ni (I4/mcm)", "note": "In HSE06 the program warned of a possible lower state, with a gap or unpaired spins, though true metals can get that warning too. None was searched for.", "r²SCAN": 4.4, "PBEsol": 4.5, "LAK": 4.6, "HSE06": 3.8, "r²SCAN with spin–orbit coupling": 4.0}, {"member": "Hf2Ga (I4/mcm)", "note": "In HSE06 the program warned of a possible lower state, with a gap or unpaired spins, though true metals can get that warning too. None was searched for.", "r²SCAN": 2.0, "PBEsol": 2.3, "LAK": 1.8, "HSE06": 1.7, "r²SCAN with spin–orbit coupling": 1.9}, {"member": "Hf2Ge (I4/mcm)", "r²SCAN": 2.9, "PBEsol": 2.4, "LAK": 3.0, "HSE06": 3.0, "r²SCAN with spin–orbit coupling": 2.8}], "agreement": {"margin": 0.01, "all methods": {"on_each_member's_sign": {"agree": 5, "disagree": 0}, "on_each_pair's_order": {"agree": 7, "disagree": 2, "too_close_to_tell": 1}}, "PBEsol against r²SCAN": {"on_each_member's_sign": {"agree": 5, "disagree": 0}, "on_each_pair's_order": {"agree": 7, "disagree": 2, "too_close_to_tell": 1}, "mean_difference": -0.08, "mean_absolute_difference_as_percent_of_the_mean_size": 11.6, "mean_absolute_difference_in_changes_between_members_as_percent_of_their_mean_size": 41.1}, "LAK against r²SCAN": {"on_each_member's_sign": {"agree": 5, "disagree": 0}, "on_each_pair's_order": {"agree": 10, "disagree": 0}, "mean_difference": 0.02, "mean_absolute_difference_as_percent_of_the_mean_size": 6.5, "mean_absolute_difference_in_changes_between_members_as_percent_of_their_mean_size": 21.4}, "HSE06 against r²SCAN": {"on_each_member's_sign": {"agree": 5, "disagree": 0}, "on_each_pair's_order": {"agree": 9, "disagree": 0, "too_close_to_tell": 1}, "mean_difference": -0.18, "mean_absolute_difference_as_percent_of_the_mean_size": 12.3, "mean_absolute_difference_in_changes_between_members_as_percent_of_their_mean_size": 41.1}, "r²SCAN with spin–orbit coupling against r²SCAN": {"on_each_member's_sign": {"agree": 5, "disagree": 0}, "on_each_pair's_order": {"agree": 9, "disagree": 0, "too_close_to_tell": 1}, "mean_difference": -0.2, "mean_absolute_difference_as_percent_of_the_mean_size": 7.2, "mean_absolute_difference_in_changes_between_members_as_percent_of_their_mean_size": 12.5}}}]}